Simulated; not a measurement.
{"stack_from_the_bottom_up": "Mo(110) | Al3Hf(112)", "subject": "The electrical resistance and the adhesion of a clean, sharp join of two conductors, as at the floor of a via in a chip's wiring.", "series": ["Sharp joins with Mo(110) (what changes is the other conductor, and with it the match of the lattices)", "Sharp joins with Al3Hf(112) (what changes is the other conductor, and with it the match of the lattices)"], "method": {"structure": "Plane-wave PAW r²SCAN in our DFT code, at 0 K, with a smooth cutoff centred on 450 eV and no spin–orbit coupling. The slab has 120 atoms and 86 Å², with vacuum beyond it and a dipole correction. Its crystals share one plane lattice, at which each bulk was relaxed along the normal. Each lead's outer planes keep that bulk's spacing, and the upper ones move as one block. The rest was relaxed with 10 k-points in the plane and 0.2 eV of Gaussian smearing, without spin.", "search": "The learned potentials PET-MAD-XS and PET-MAD proposed forms, in 360 relaxations and short anneals. Those varied each crystal's translation and twin, and the number of each lead's atoms at its face (by whole formula units), which come from or go to its bulk. 2 of 2 independent searches ended within 0.01 J/m² of PET-MAD's lowest. r²SCAN relaxed 3 forms, and the lowest that kept both leads' crystals whole is given, whose start PET-MAD had put 0.01 J/m² over its own. The faces, their terminations and orientation, and the repeat were chosen, and not searched. The interfaces were kept sharp, so mixing and reaction weren't tried.", "resistance": "Landauer transmission at zero bias between two semi-infinite perfect crystals, from plane-wave PAW DFT in our DFT code, in r²SCAN, PBEsol, LAK (the meta-GGA of Lebeda, Aschebrock and Kümmel) and PBEsol+SOC (with spin–orbit coupling), all on one structure. The junction's potential comes from a slab of 228 atoms, with about 15 Å or more of each crystal, k-points that span 38 Å or more, a Gaussian smearing of 0.1 eV and no search for lower electronic states. Each crystal's potential comes from a bulk run of its own. The plane waves fade out smoothly around 450 eV in r²SCAN, 300 eV in PBEsol, 570 eV in LAK and 300 eV in PBEsol+SOC. The conductance per area, G, is averaged over the electrons' energies at 300 K, with the atoms at rest, and is summed over 56 inequivalent k-points in r²SCAN, on a fixed mesh of 18×6. With G₁ and G₂ the perfect crystals' ballistic conductances, the specific resistance is 1/G − (1/G₁ + 1/G₂)/2, a formula that takes the arriving electrons' directions to be randomised. 1 fΩ m² is 10⁻¹⁵ Ω m².", "adhesion": "The work of adhesion parts two materials. A bare lead is left with a perfect, pure face, for which any atoms come from or go to its bulk. Each half keeps the stack's plane lattice, and was shaken and relaxed by r²SCAN, with no search for reconstructions. The energies are single points with 22 k-points and 0.15 eV of smearing, extrapolated to none, each with a search for lower electronic states, which tries other magnetic orders in r²SCAN only. PBEsol and RPBE use r²SCAN's structures, scaled evenly to their own mean volume of the two leads."}, "checks_and_errors": {"resistance": "This method missed its lab check. On sharp joins of 27 pairs of elemental metals, the main method differed from the resistances measured in cold, mostly sputtered multilayers by a factor of 1.8 on average, with 16 too high, and several off by over threefold. A magnet counted by a quarter of the sum of its two spins' resistances. Without the 4 pairs that mix most in those samples the mean factor was 1.6. Where two pairs' measurements differ by over 75%, it ordered them rightly 83% of the time. Through a layer of h-BN it was many orders of magnitude under the one measurement, whose transferred sheet may not have been in clean contact. We found no usable measurement for a conducting liner, a residue or a compound's join. As a second code, SIESTA with TBtrans repeated 88 of our smaller junctions in PBEsol, on the same structures and by the same formula. Of those, 53 had a liner or residue, and 81 were drawn at random. It gave no result on 2 more. It hadn't finished 2 more. Our DFT code's whole resistance differed from SIESTA's by a median 1.9%, and by at most 17%.", "adhesion": "Works of adhesion missed our lab check, on 12 similar pairs, nearly all with Cu. Clean cells at 0 K differed from the measurements, most of which were made hot, by 99% of their size on average (10 too high).", "our_tests_of_these_stacks": "In 12 stacks, longer leads with refined k-points moved the resistance by under 4%, but by 9% through graphene. In eight, denser k-points moved the work by under 1%. Relaxing 4 Å more of each lead moved the work by up to 3%, and the resistance by up to 4% in six joins and by 5, 9 and 21% through three crystalline films. In 12 joins drawn at random, a search of twice the effort from another seed found a form over 0.01 J/m² lower once, by 0.02 J/m². Another orientation can change both values far more. ", "limits": "A real join is often rough, mixed or contaminated. A small repeat has no widely spaced misfit dislocations, and fixes the crystals' orientation and strain."}, "layers_in_r²SCAN": {"lower Mo": {"crystal": "bcc", "surface_cells": 12, "principal_strains_in_the_plane_percent": [0.8, 0.8], "strain_along_the_normal_percent": -0.7}, "upper Al3Hf": {"crystal": "D022", "surface_cells": 3, "principal_strains_in_the_plane_percent": [-0.8, -0.8], "strain_along_the_normal_percent": 0.2, "least_angle_between_its_closest_rows_and_those_of_the_crystal_below_deg": 0}, "atoms_added_to_the_lower_and_the_upper_lead's_perfect_face": [0, 0]}, "resistance": {"by_method": {"r²SCAN": {"specific_resistance_fOhm_m2": 1.84, "conductance_per_fOhm_m2": 0.3028, "perfect_crystal's_ballistic_conductance_per_fOhm_m2": {"lower Mo": 1.14, "upper Al3Hf": 0.487}, "percent_of_channels_reflected": {"lower Mo": 73.4, "upper Al3Hf": 37.9}, "percent_that_must_reflect_for_want_of_a_channel_at_the_same_wavevector_of_this_cell": {"lower Mo": 57.0, "upper Al3Hf": 0.0}, "change_in_the_resistance_on_every_other_k_point_percent": -0.6}, "PBEsol": {"specific_resistance_fOhm_m2": 1.79, "conductance_per_fOhm_m2": 0.3087, "perfect_crystal's_ballistic_conductance_per_fOhm_m2": {"lower Mo": 1.18, "upper Al3Hf": 0.487}, "percent_of_channels_reflected": {"lower Mo": 73.9, "upper Al3Hf": 36.6}, "percent_that_must_reflect_for_want_of_a_channel_at_the_same_wavevector_of_this_cell": {"lower Mo": 59.0, "upper Al3Hf": 0.0}, "change_in_the_resistance_on_every_other_k_point_percent": -1.4}, "LAK": {"specific_resistance_fOhm_m2": 1.88, "conductance_per_fOhm_m2": 0.2982, "perfect_crystal's_ballistic_conductance_per_fOhm_m2": {"lower Mo": 1.09, "upper Al3Hf": 0.49}, "percent_of_channels_reflected": {"lower Mo": 72.7, "upper Al3Hf": 39.2}, "percent_that_must_reflect_for_want_of_a_channel_at_the_same_wavevector_of_this_cell": {"lower Mo": 55.0, "upper Al3Hf": 0.0}, "change_in_the_resistance_on_every_other_k_point_percent": 0.7}, "PBEsol+SOC": {"specific_resistance_fOhm_m2": 1.81, "conductance_per_fOhm_m2": 0.3043, "perfect_crystal's_ballistic_conductance_per_fOhm_m2": {"lower Mo": 1.16, "upper Al3Hf": 0.479}, "percent_of_channels_reflected": {"lower Mo": 73.8, "upper Al3Hf": 36.5}, "percent_that_must_reflect_for_want_of_a_channel_at_the_same_wavevector_of_this_cell": {"lower Mo": 59.0, "upper Al3Hf": 0.0}, "change_in_the_resistance_on_every_other_k_point_percent": -1.3}}, "range_across_methods_as_percent_of_their_mean": 4.7, "what_it_adds_to_a_via_of_10_by_10_nm_in_r²SCAN_ohm": 18.4, "specific_resistance_if_the_join_scattered_every_electron_at_random_from_r²SCAN's_leads_fOhm_m2": 1.47}, "adhesion": {"lower Mo | upper Al3Hf": {"work_of_adhesion_J_m2": {"r²SCAN": 4.13, "PBEsol": 4.3, "RPBE": 3.56}, "work_functions_of_the_parted_faces_in_r²SCAN_eV": {"lower half": 4.48, "upper half": 4.05}}}, "with_copper_for_comparison": {"Cu(111) | Mo(110)": {"specific_resistance_fOhm_m2": {"r²SCAN": 1.46, "PBEsol": 1.39, "LAK": 1.53}, "work_of_adhesion_J_m2": {"r²SCAN": 3.58, "PBEsol": 3.82, "RPBE": 2.85}}, "Cu(111) | Al3Hf(112)": {"specific_resistance_fOhm_m2": {"r²SCAN": 1.37, "PBEsol": 1.38, "LAK": 1.36, "PBEsol+SOC": 1.39}, "work_of_adhesion_J_m2": {"r²SCAN": 2.81, "PBEsol": 2.99, "RPBE": 2.2}}}, "bonds_and_charges_in_r²SCAN": {"lower Mo | upper Al3Hf": {"spacing_of_the_two_first_layers_A": 2.27, "their_ranges_of_heights_A": [0.12, 0.26], "pairs_of_the_two_materials": {"Mo-Al": {"shortest_A": 2.62, "within_3.19_A": {"per_nm2": 30.4, "mean_A": 2.81}}, "Mo-Hf": {"shortest_A": 2.74, "within_3.48_A": {"per_nm2": 11.7, "mean_A": 2.95}}}, "atoms_at_the_interface": {"lower Mo": {"Mo": {"atoms": 12, "mean_bader_charge_e": -0.31}}, "upper Al3Hf": {"Hf": {"atoms": 3, "mean_bader_charge_e": 0.87}, "Al": {"atoms": 9, "mean_bader_charge_e": 0.11}}}}, "the leads' deeper relaxed planes": {"lower Mo": {"Mo": {"atoms": 24, "mean_bader_charge_e": 0.01}}, "upper Al3Hf": {"Hf": {"atoms": 6, "mean_bader_charge_e": 0.71}, "Al": {"atoms": 18, "mean_bader_charge_e": -0.24}}}, "net_bader_charge_e_per_nm2": {"lower Mo": -4.2, "upper Al3Hf": 4.2}}, "structure": {"about": "The relaxed slab. Its first 24 atoms and its next 24 are perfect crystal, which the lower and the upper lead continue.", "cell_A": [[5.5019, 0.0, 0.0], [0.0, 15.555, 0.0], [0.0, 0.0, 34.0]], "atoms_A": [["Mo", 3.668, 5.185, 8.712], ["Mo", 2.751, 7.778, 8.712], ["Mo", 1.834, 10.37, 8.712], ["Mo", 0.917, 12.963, 8.712], ["Mo", 0.0, 0.0, 8.712], ["Mo", 4.585, 2.592, 8.712], ["Mo", 0.917, 5.185, 8.712], ["Mo", 0.0, 7.778, 8.712], ["Mo", 4.585, 10.37, 8.712], ["Mo", 3.668, 12.963, 8.712], ["Mo", 2.751, 0.0, 8.712], ["Mo", 1.834, 2.592, 8.712], ["Mo", 4.585, 6.481, 6.5], ["Mo", 3.668, 9.074, 6.5], ["Mo", 2.751, 11.666, 6.5], ["Mo", 1.834, 14.259, 6.5], ["Mo", 0.917, 1.296, 6.5], ["Mo", 0.0, 3.889, 6.5], ["Mo", 1.834, 6.481, 6.5], ["Mo", 0.917, 9.074, 6.5], ["Mo", 0.0, 11.666, 6.5], ["Mo", 4.585, 14.259, 6.5], ["Mo", 3.668, 1.296, 6.5], ["Mo", 2.751, 3.889, 6.5], ["Hf", 0.007, 12.162, 24.711], ["Hf", 0.007, 6.977, 24.711], ["Hf", 0.007, 1.792, 24.711], ["Al", 2.758, 12.162, 24.711], ["Al", 2.758, 6.977, 24.711], ["Al", 2.758, 1.792, 24.711], ["Al", 4.134, 9.57, 24.711], ["Al", 4.134, 4.385, 24.711], ["Al", 4.134, 14.755, 24.711], ["Al", 1.382, 9.57, 24.711], ["Al", 1.382, 4.385, 24.711], ["Al", 1.382, 14.755, 24.711], ["Hf", 2.758, 13.622, 27.067], ["Hf", 2.758, 8.437, 27.067], ["Hf", 2.758, 3.252, 27.067], ["Al", 0.007, 13.622, 27.067], ["Al", 0.007, 8.437, 27.067], ["Al", 0.007, 3.252, 27.067], ["Al", 1.383, 11.029, 27.067], ["Al", 1.383, 5.844, 27.067], ["Al", 1.383, 0.659, 27.067], ["Al", 4.133, 11.029, 27.067], ["Al", 4.133, 5.844, 27.067], ["Al", 4.133, 0.659, 27.067], ["Mo", 0.962, 1.288, 15.374], ["Mo", 0.052, 3.911, 15.376], ["Mo", 4.584, 6.488, 15.304], ["Mo", 3.677, 9.054, 15.306], ["Mo", 2.728, 11.584, 15.304], ["Mo", 1.818, 14.258, 15.335], ["Mo", 3.715, 1.298, 15.357], ["Mo", 2.772, 3.967, 15.318], ["Mo", 1.813, 6.512, 15.344], ["Mo", 0.912, 9.079, 15.266], ["Mo", 5.454, 11.644, 15.386], ["Mo", 4.546, 14.246, 15.316], ["Mo", 1.848, 2.584, 13.152], ["Mo", 0.909, 5.178, 13.152], ["Mo", -0.002, 7.778, 13.113], ["Mo", 4.583, 10.372, 13.12], ["Mo", 3.667, 12.97, 13.147], ["Mo", 2.75, 0.009, 13.132], ["Mo", 4.602, 2.598, 13.173], ["Mo", 3.663, 5.185, 13.141], ["Mo", 2.751, 7.772, 13.118], ["Mo", 1.826, 10.374, 13.136], ["Mo", 0.911, 12.96, 13.143], ["Mo", 0.004, 0.002, 13.143], ["Mo", 2.754, 3.883, 10.935], ["Mo", 1.837, 6.478, 10.922], ["Mo", 0.919, 9.071, 10.921], ["Mo", -0.001, 11.671, 10.931], ["Mo", 4.588, 14.262, 10.933], ["Mo", 3.667, 1.296, 10.936], ["Mo", 0.002, 3.885, 10.94], ["Mo", 4.583, 6.477, 10.926], ["Mo", 3.663, 9.077, 10.921], ["Mo", 2.747, 11.671, 10.923], ["Mo", 1.837, 14.26, 10.934], ["Mo", 0.912, 1.3, 10.937], ["Hf", 2.75, 7.827, 17.641], ["Hf", 2.508, 2.582, 17.665], ["Hf", 2.939, 13.01, 17.664], ["Al", -0.004, 7.762, 17.451], ["Al", 5.267, 2.358, 17.599], ["Al", 0.192, 13.052, 17.581], ["Al", 1.242, 5.168, 17.588], ["Al", 1.355, 15.496, 17.713], ["Al", 1.505, 10.452, 17.559], ["Al", 3.977, 5.129, 17.559], ["Al", 4.09, 15.527, 17.7], ["Al", 4.279, 10.404, 17.566], ["Hf", 0.063, 9.234, 19.935], ["Hf", 5.471, 4.032, 19.94], ["Hf", 5.49, 14.426, 20.035], ["Al", 2.808, 9.282, 19.988], ["Al", 2.714, 4.102, 19.981], ["Al", 2.742, 14.456, 20.025], ["Al", 4.138, 6.643, 19.959], ["Al", 4.071, 1.466, 20.038], ["Al", 4.192, 11.83, 20.001], ["Al", 1.379, 6.645, 19.976], ["Al", 1.323, 1.459, 20.051], ["Al", 1.421, 11.855, 19.993], ["Hf", 2.774, 10.708, 22.339], ["Hf", 2.756, 5.527, 22.337], ["Hf", 2.736, 0.34, 22.363], ["Al", 0.024, 10.695, 22.332], ["Al", 0.003, 5.528, 22.32], ["Al", 5.489, 0.34, 22.367], ["Al", 1.398, 8.115, 22.342], ["Al", 1.37, 2.945, 22.36], ["Al", 1.382, 13.293, 22.368], ["Al", 4.141, 8.112, 22.341], ["Al", 4.115, 2.938, 22.356], ["Al", 4.123, 13.298, 22.367]]}, "run_times": ["r²SCAN relaxation of a bulk crystal, in our DFT code (1 atoms): 4 s on 8 vCPUs (AMD EPYC).", "r²SCAN relaxation of a bulk crystal, in our DFT code (4 atoms): 28 s on 16 vCPUs (Intel Xeon).", "r²SCAN relaxation of the bulk crystals on their common plane lattice, in our DFT code (4 atoms): 103 s on 16 vCPUs (Intel Xeon).", "search for the stack's forms with the learned potentials PET-MAD-XS and PET-MAD, 2 runs (120 atoms): 470 to 646 s each on 16 vCPUs (AMD EPYC, Intel Xeon).", "r²SCAN relaxation of the stack, in our DFT code, 3 runs (120 atoms): 470 to 3,732 s each on 16 vCPUs (AMD EPYC, Intel Xeon).", "r²SCAN single point, in our DFT code (120 atoms): 68 s on one H100.", "r²SCAN relaxation of one of the parted halves, in our DFT code, 2 runs (60 atoms): 78 to 82 s each on 16 vCPUs (AMD EPYC).", "r²SCAN single point, in our DFT code, 2 runs (60 atoms): 1,378 to 3,055 s each on 16 vCPUs (Intel Xeon).", "PBEsol relaxation of a bulk crystal, in our DFT code (1 atoms): 6 s on 8 vCPUs (AMD EPYC).", "PBEsol relaxation of a bulk crystal, in our DFT code (4 atoms): 28 s on 16 vCPUs (AMD EPYC).", "PBEsol single point, in our DFT code, 2 runs (60 atoms): 272 to 378 s each on 16 vCPUs (AMD EPYC).", "RPBE relaxation of a bulk crystal, in our DFT code (1 atoms): 6 s on 8 vCPUs (AMD EPYC).", "RPBE relaxation of a bulk crystal, in our DFT code (4 atoms): 25 s on 16 vCPUs (AMD EPYC).", "RPBE single point, in our DFT code, 2 runs (60 atoms): 296 to 403 s each on 16 vCPUs (AMD EPYC).", "PBEsol single point, in our DFT code (120 atoms): 36 s on one H100.", "RPBE single point, in our DFT code (120 atoms): 42 s on one H100.", "r²SCAN transmission in our DFT code (228 atoms): 112 s on one H100.", "PBEsol transmission in our DFT code (228 atoms): 84 s on one H100.", "LAK transmission in our DFT code (228 atoms): 151 s on one H100.", "PBEsol+SOC transmission in our DFT code (228 atoms): 414 s on one H100."]}